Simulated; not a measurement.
{"formula": "Zr3Si", "space_group": "Pnma", "property": "relaxed structure and formation energy", "method": {"name": "r²SCAN", "program": "dft", "known_error": "On alloys and other crystals with few anions or none in our tests, it missed measured formation enthalpies by 0.05 eV per atom and volumes by 1.5% on average. Its competing phases and elements may have used any of our builds. Put on one zero, their energies agreed within 0.13 meV per atom in nine of ten, but about one magnetic run in fifty ended in another state."}, "notes": ["A learned potential took the relaxation's first steps, and DFT finished it. No distortion of lower symmetry was looked for, except any that an order of spins or orbitals brings, so the crystal may be unstable against one.", "The hull is built from a list of measured and predicted phases of these elements, in the same method. Most of those were relaxed by a learned potential and then loosely by DFT, which in a few left the potential's cell as it was.", "In our tests the cohesive energies of 22 transition metals missed by 0.4 eV per atom on average, and a compound carries its elements' errors in proportion.", "The states at the Fermi level are averaged over about 0.1 eV.", "A label such as Zr1 counts that element's sites, in the structure's order.", "The formation energy is relative to ω-Zr (lower in r²SCAN than its usual form) and diamond Si."], "values": {"formation_energy_eV_per_atom": -0.551, "energy_above_hull_meV_per_atom": 69, "cohesive_energy_eV_per_atom": 5.99, "band_gap_eV": 0.0, "states_at_fermi_level_per_eV_per_atom": 0.83, "unenhanced_sommerfeld_coefficient_mJ_per_K2_per_mol_of_atoms": 1.96, "density_g_per_cm3": 5.99, "volume_Å3_per_atom": 20.91, "magnetic_order": "none", "dimensions_of_bonding": 3, "is_polar": false, "nearest_neighbours_Å": {"Zr–Si": 2.74}, "neighbours": {"Zr1": "3 Si (2 at 2.79 and 1 at 3.15 Å, the nearest two 135° apart) and 12 Zr at 3.20 to 3.79 Å", "Zr2": "3 Si (1 at 2.74, 1 at 2.75 and 1 at 2.84 Å) and 11 Zr at 3.04 to 3.72 Å", "Si": "9 Zr at 2.74 to 3.15 Å"}, "shortest_distances_of_other_pairs_Å": {"Si–Si": 3.96}, "lowest_mixture_of_other_formulas": [{"formula": "Zr2Si", "space_group": "I4/mcm", "share_of_atoms": 0.75, "formation_energy_eV_per_atom": -0.827, "structure_is_from": "the Materials Project"}, {"formula": "Zr", "share_of_atoms": 0.25}], "energy_above_that_mixture_meV_per_atom": 69}, "measured": ["Measured on SiZr3 (Ti3P type, P42/n): band gap 0 eV (a metal, no gap).", "Measured on Zr3Si (P42/n): formation enthalpy -52 kcal/mol, or -0.564 eV/atom (single crystal, 298.15 K).", "Measured on Zr3Si (P42/n): formation enthalpy -52 kcal/mol (single crystal, 298.15 K)."], "structure": {"cell": {"a": 6.999, "b": 8.517, "c": 5.612}, "sites": [["Zr", "4c", 0.0246, 0.25, 0.1193], ["Zr", "8d", 0.1856, 0.0426, 0.6383], ["Si", "4c", 0.3872, 0.25, 0.9145]], "relaxed_in": "r²SCAN", "before_relaxation": {"source": "a calculated one from the Alexandria database", "space_group": "Pnma", "cell": {"a": 7.005, "b": 8.532, "c": 5.6}, "sites": [["Zr", "4c", 0.0229, 0.25, 0.1164], ["Zr", "8d", 0.1858, 0.042, 0.6383], ["Si", "4c", 0.388, 0.25, 0.9143]]}}, "notes_on_the_results": {"notes": ["Another structure of this formula, one from the Materials Project in space group P4_2/n, lies 45 meV per atom below the crystal. That structure has a formation energy of −0.596 eV per atom and 20.7 Å³ per atom, and is listed with 32 atoms in its primitive cell. On its own mesh of k-points, that structure's gap is zero in r²SCAN. The Materials Project or the COD lists a sample in that space group.", "No lower state came from starting with parallel or opposed spins."]}, "run_times": {"relaxation_and_ground_state": ["The learned potential PET-MAD, first guess at the structure, which DFT may not use (16 atoms): 14 s on 4 vCPUs (AMD EPYC).", "r²SCAN single point, 2 runs (16 atoms): 13 s (96 k-points, light settings) and 25 s (36 k-points, spin-polarised) on 4 vCPUs (AMD EPYC).", "r²SCAN single point, 16 runs (16 atoms): from 7 s to 21 s (both of those: 96 k-points, spin-polarised, light settings) on 16 vCPUs (AMD EPYC), summing to 3.5 min.", "r²SCAN relaxation (16 atoms, 120 k-points, 7 steps): 18 s on 16 vCPUs (AMD EPYC).", "r²SCAN single point with band energies (16 atoms, 144 k-points, bands at 150 k-points): 20 s on 16 vCPUs (AMD EPYC).", "Together these used 70 vCPU-minutes."]}}